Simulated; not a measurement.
{"film": "Mo", "face": "Mo(321)", "precursor": "Mo(CH2CHCH2)Cp(CO)2", "co_reactants": ["O2", "H2"], "abbreviations": {"CpH": "cyclopentadiene, C5H6", "Cp": "cyclopentadienyl, C5H5"}, "about": "A calculated cycle of thermal atomic layer deposition (ALD), in growth on one face of the film itself, so it says nothing of nucleation on another material. Its values are calculated, and use a measurement only where they say so. The precursor and the process may never have been tried, and volatility wasn't calculated. * marks an adsorbed species, (g) a gas and (s) a solid. Formulas show which atoms are joined, and no multiple bonds.", "caveat": "In rev-vdW-DF2's tests of this slab with Cl, CO and an adatom, a finer k-mesh than the energies' moved an energy of adsorption by up to 0.02 eV (0.9%), a wider cell (where the site was the same) by 0.010 eV (0.5%), and more held layers by 0.007 eV (0.4%), where the percentages are of those energies' mean size.", "series": ["Thermal ALD on Mo(321) with O2 and then H2, in which the metal's precursor changes", "Thermal ALD on Mo(321) from Mo(CH2CHCH2)Cp(CO)2, in which the co-reactant changes", "Thermal ALD from Mo(CH2CHCH2)Cp(CO)2 and O2 and then H2, in which the film or its face changes"], "conditions": "Mo(CH2CHCH2)Cp(CO)2 at 10 Pa for 2 s, then O2 at 100 Pa for 10 s, then H2 at 100 Pa for 10 s, each followed by 5 s in vacuum.", "method": {"slab": "The slab was cut from the crystal at rev-vdW-DF2's lattice (a = 3.149 Å), and is 8.2 Å thick, with its lowest 45% of atoms held. It has narrow (110) terraces, between close-packed steps.", "dft": "Plane-wave PAW DFT in our DFT code. Each adsorbed fragment and each step was calculated alone on a slab about 11 to 14 Å wide. Learned potentials proposed poses and paths, and rev-vdW-DF2 gave the structures and the adsorbates' harmonic vibrations. r²SCAN+rVV10, optB88-vdW and RPBE are single points on those. optB88-vdW is close kin to rev-vdW-DF2, so their agreement shows little. RPBE has no dispersion, and can leave a molecule unbound on those structures, which acts as a false barrier to its landing, so its kinetics means little for bulky precursors.", "network": "The steps were listed by rule: the loss of each ligand, the scissions of small fragments, chosen transfers of H and of ligands, and the ways to volatile products. A step outside that list may be faster. A metal complex or silane that any of our cycles doses is taken only in the pose in which it lands, even where a step makes it on the face. Some have a form that is lower by 0.2 to about 2 eV, so such a step can be far too slow. A larger ligand breaks down only by the one or two routes that a rough search with the learned potential PET-MAD found easiest, and takes H in one order. That choice matters: for one Ru precursor, adding other cycles' carbon fragments cut the growth 7 to 600 times, and the precursor's own deposition thousands of times.", "rates": "Harmonic transition-state theory, on the adsorbates' own modes less a saddle's lowest, with those under 50 cm⁻¹ raised to that, and ideal gases with their full entropy. There's no tunnelling, and equivalent paths count once. Diffusion and a molecule's landing in its adsorbed state are assumed to have no barrier. An atom joins or leaves a solid, with no barrier, as a bare adatom. On a flat face a lone one usually lies well above the solid, so the last ligand may leave more easily at a real step or island. A metal atom can also do so with one of the face's O, as at a kink, and in a further run with one halogen. Either can give etching, which may or may not be real. Where DFT's layers of a compound film's own elements, or of Al or Zn, gather into islands, atoms also pass straight between those and the solids, which can speed etching as well as growth, though a step's values are a lone adatom's. Other atoms first have to leave theirs.", "simulation": "Our own mean-field rate equations, with 15 sites a nm² and nothing fitted to measurements, ran from the clean face for up to 100 cycles. Residues can go on building up for thousands, so even a growth that isn't marked as still changing may later fall, or stop. By-products never return, one with a metal, Si or B but no C or H leaves no faster than its vapour pressure in that functional allows (where it isn't also a reactant, and the calculated solids and 100 Pa of O2 can make it up; RPBE's is often many powers of ten above the others', and can give false etching), and the face keeps its structure. In a cycle, residues stay on top and block the face, and a solid that their chemical potentials favour is only noted. The precursor was also run by itself, on the steps that all its cycles on this face share, and once more with its metal's carbides, nitrides, oxides and phosphides free to grow and one atomic layer of the film within reach. Any carbon of its own can also become graphite, with no barrier, in a third such run, and in no other. In those three its own O, and its N except on a nitride, are crowded as its other fragments are. No other solid has a surface of its own, so the model can miss the growth of an oxide that ends a real window. The cycles ended sooner only where they repeated exactly, or were very slow to integrate. Any others are marked as still changing if their deposit varied by over 5% plus 0.005 atoms a nm² in the last 30, unless they swing. A swing's mean can depend on the time steps. Bare foreign adatoms that are under 1e-20 a site name no solid, unless the face also holds islands of them, or bare carbon chains.", "crowding": "A fragment's binding weakens as in DFT's layers of it, or of one with the same two or more atoms other than H, and steeply beyond the densest, which a small cell can make too sharp for a large ligand. Any other, and NH3, is raised by the layer's spreading pressure times its van der Waals footprint, and if it's volatile by at most its binding. Any attraction in DFT's layers is left out, unless single atoms gather into islands. A gas with a calculated vapour pressure counts as volatile above 1e-4 Pa, a sharp switch that can itself start or stop the growth. Only this cycle's own layers lend their curves, so another cycle on this face may crowd the same fragment differently. A molecule that may lie on top of the layer takes almost no room, so one that evaporates slowly can pile up past a layer. A metal complex's saddle is raised as its reactants are, and any other by the mean of its two sides. There are no hydrogen bonds between unlike species, so NH3 and H2O are hindered too much. In 5678 of our rev-vdW-DF2 calculations of a fragment or a saddle in a layer of another, made after this rule was chosen, the mean rise was 0.52 eV, and 0.80 eV by this rule, whose mean error was 0.50 eV (77% of the rises' mean size). 40% of those layers were of O, CO, Cl or F, and 75% on pure metals. A full layer can jam, since a step's products need their whole size in it, which can give a false lack of growth. Growth can be very sensitive to those sizes: making one residue 7% smaller cut one cycle's a hundredfold, and giving fragments that differ only in H their own sizes, in place of one, moved some onsets by over 200 K, in several functionals alike. The model also assumes that H crowds only H, that bare metal atoms crowd only each other, that a co-reactant's own O, N, halogen, Si, B, Al or Zn species crowd only each other (but for O beside a halide or oxide precursor), and that all the rest crowd each other. In DFT's layers those groups do crowd each other. The assumption stands in for a real layer's defects and for reactions on top of it, so the groups' amounts can add up to more than a real face holds. One further run has a single group. Where a layer was calculated in two cells, and its lone fragment binds more strongly in the wider one than in the narrower, that gain is left out, as is any smaller repulsion."}, "checks_against_measurements": ["This model missed our pass mark against published processes (70% of each outcome right, and temperatures within 50 K, better than guessing their median and 75% in order). So did an earlier version, whose cases guided its changes. It ran at its own doses, on flat faces, and is fitted to no case, but wasn't built blind to any. Growth counted, self-limited or not, at any temperature that the paper tried, unless one foreign solid stayed favoured. The figures are rev-vdW-DF2's. Its new cases are too few for a pass. Of 6 processes that grew the metal, it grew it in 3, but all of those are just old cases with one more dose. In 6 that grew an oxide or a nitride, it grew no metal, but nothing else either. For 7 precursors, its temperatures of decomposition were a mean 219 K from the published ones (42% of the absolute temperature; +162 K with its sign), or 120 K (23%; +40 K) if their carbon can become graphite, against 85 K for guessing their median. Many of the published ones are only upper bounds, and one is disputed. On the old cases, which are no test of the changes, it grew the metal in 19 of the 24 that did (RPBE in 4, and rev-vdW-DF2 in 2 if every adsorbate crowds every other), and wrongly in 3 of the 11 that didn't. It was off by 78 K (16%; +58 K) in 18 lowest reported temperatures of growth, against 47 K for guessing, and by 267 K (50%; +255 K) in 8 of decomposition, or 126 K (24%; +37 K) with graphite, against 86 K. Temperatures outside 50 to 650 °C count as those ends, and without graphite 9 of the 15 precursors didn't decompose below 650 °C. Most of the processes that grew the metal burn the ligands of Ru, Rh or Ir, and none confirms the model's growth from a chloride, or of a silicide or an aluminide.", "Against the tabulated enthalpies of 26 whole reactions of 12 precursors (halides, carbonyls and RuO₄), for each molecule of precursor, the mean absolute error was 1.57 eV (47% of the mean size) in rev-vdW-DF2, 1.59 (47%) in r²SCAN+rVV10, 1.94 (57%) in optB88-vdW and 1.76 (52%) in RPBE. Every one was too far uphill in every method, so the methods' spread doesn't show this error. VASP repeated three of them in all but RPBE, and was a further 0.05 to 0.36 eV uphill (2% to 13% of the error). In rev-vdW-DF2, 93 differences between them of over 0.3 eV (5.1 on average) were 15% off, and 95% had the right sign. So rev-vdW-DF2 missed our pass mark (0.5 eV and 15%). For 3 that burn two precursors' ligands, the mean absolute error was 5.53 eV (8.9% of the mean size) in rev-vdW-DF2, 4.46 (7.1%) in r²SCAN+rVV10, 5.67 (9.1%) in optB88-vdW and 4.88 (7.8%) in RPBE. So rev-vdW-DF2 missed our pass mark (the same).", "Against 15 barriers of small molecules on Ru, Rh, Ir and NiAl, derived from measurements (three are those of functionals that match molecular beams, one of them RPBE), the mean absolute error was 0.41 eV (46% of the mean size) in rev-vdW-DF2, 0.50 (55%) in r²SCAN+rVV10, 0.35 (39%) in optB88-vdW and 0.16 (18%) in RPBE. On average rev-vdW-DF2 put the 7 from the gas 0.56 eV (77%) too low, the 5 splittings on the surface 0.29 eV (31%) too low and the 3 recombinations 0.28 eV (22%) too high. In rev-vdW-DF2, 29 differences between them of over 0.2 eV (0.87 on average) were 58% off, and 86% had the right sign. So rev-vdW-DF2 missed our pass mark (0.2 eV and 25%, with differences under 50% off and 85% right in sign). RPBE met it. Trends between faces are barely tested. No measured case had a halogen, a precursor or a large ligand, or was on Mo or a silicide.", "Against 9 binding energies of H, O and small molecules on Ru, Rh and Ir, derived from measurements, the mean absolute error was 0.33 eV (29% of the mean size) in rev-vdW-DF2, 0.49 (43%) in r²SCAN+rVV10, 0.33 (29%) in optB88-vdW and 0.29 (25%) in RPBE. In rev-vdW-DF2, all of them were too strong. RPBE's error is mostly that of NH₃ and two alkanes, which it binds too weakly or not at all. In rev-vdW-DF2, 7 differences between them of over 0.2 eV (0.61 on average) were 25% off, and 100% had the right sign. So rev-vdW-DF2 missed our pass mark (0.2 eV and 25%, with differences under 50% off and 85% right in sign). Trends between faces are barely tested. No measured case had a halogen, a precursor or a large ligand, or was on Mo or a compound."], "this_network": {"fragments": 89, "steps": {"with a saddle": 165, "with no saddle on their lowest proposed path": 2, "with an estimated top": 5}, "layers": 14}, "how_steps_are_given": "Each functional's list is the reaction energy and the barrier (electronic, in eV), and log10 of the rate constant per second at 200, 300 and 400 °C. All are for the bare face, and count from reactants that lie apart, so crowding changes them. A rate is the constant times each reactant's coverage, and a landing's is for one site at its dose's pressure. The bonds and the prefactor are rev-vdW-DF2's, and the prefactor goes with the electronic barrier at 300 °C. The lists of fastest steps rank only scissions, chosen transfers and desorption, and not additions or most other reverse steps, which may be faster.", "cycle": {"simulation": "rev-vdW-DF2's at 350 °C", "outcome": "self-limited growth", "its last cycle's balance for each Mo atom, to two figures, without traces but with side reactions, which an endless supply of gas can make huge": "Mo(CH2CHCH2)Cp(CO)2(g) + 6.6 O2(g) → Mo(s) + 0.37 CH2CCH2(g) + 5.7 CO2(g) + 3.2 CO(g) + 3.6 H2(g) + 0.59 H2O(g)", "route": "One closed route along that cycle's net flows, for one unit of Mo. Others run beside it, so its net reaction needn't be the balance. On balance this route takes up no H2.", "net": {"reaction": "Mo(CH2CHCH2)Cp(CO)2(g) + 9 O2(g) → Mo(s) + 10 CO2(g) + 5 H2(g)", "electronic energy, and free energy at 200, 300 and 400 °C with each gas at 1 bar, in eV": {"rev-vdW-DF2": [-36.32, -39.47, -40.0, -40.55], "r²SCAN+rVV10": [-35.57, -38.73, -39.26, -39.8], "optB88-vdW": [-36.43, -39.58, -40.12, -40.66], "RPBE": [-36.02, -39.18, -39.71, -40.25]}, "agreement": "The functionals agree on the sign at 300 °C, where they differ by up to 0.86 eV, or 2% of its mean size.", "by_other_methods": {"about": "Enthalpy at 298 K, partly from measurement. The gases and the solid's free atoms are in each method, in Gaussians, with rev-vdW-DF2's vibrations. The atoms condense by their elements' measured enthalpies of sublimation (CRC Handbook, 2000), and a compound forms from its elements in rev-vdW-DF2. It has no spin–orbit coupling, whose lowering of a heavy atom would put deposition further downhill. No rate or simulation uses it. Against the tabulated enthalpies of 12 reductions of gaseous halides and oxides by H₂, the mean absolute error was 0.46 eV (20% of the mean size) in ωB97M-V, 0.55 (23%) in ωB97M(2) and 0.35 (15%) in CCSD(T). So ωB97M-V missed our pass mark (0.5 eV and 15%). On the 26 reactions by which the slabs' methods were checked, the mean absolute error was 0.72 eV (21% of the mean size) in ωB97M-V, 0.85 (25%) in ωB97M(2) and 0.32 (9.4%) in CCSD(T). On the 3 that burn ligands, the mean absolute error was 1.68 eV (2.7% of the mean size) in ωB97M-V, 1.68 (2.7%) in ωB97M(2) and 0.32 (2.1%) in CCSD(T) (on the 1 that gave a value). No scored case had Rh or Ir.", "enthalpy_at_25_°C_eV": {"CCSD(T)": -39.0, "ωB97M-V": -38.75, "ωB97M(2)": -38.36}}}, "doses": [{"dose": "Mo(CH2CHCH2)Cp(CO)2", "sum": "Mo(CH2CHCH2)Cp(CO)2(g) + 2 O* → Mo(s) + 2 CO2(g) + 5 H2(g) + 4 C2*", "steps": [{"step": "Mo(CH2CHCH2)Cp(CO)2(g) → Mo(CH2CHCH2)Cp(CO)2*", "rev-vdW-DF2": [-5.69, 0.0, 3.7, 3.7, 3.6], "r²SCAN+rVV10": [-6.36, 0.0, 3.7, 3.7, 3.6], "optB88-vdW": [-5.18, 0.0, 3.7, 3.7, 3.6], "RPBE": [-2.35, 0.0, 3.7, 3.7, 3.6]}, {"step": "Mo(CH2CHCH2)Cp(CO)2* → MoCp(CO)2* + CH2CHCH2*", "note": "Its top is the highest of several saddles.", "rev-vdW-DF2": [-1.09, 0.64, 6.8, 7.9, 8.7], "r²SCAN+rVV10": [-1.23, 0.64, 6.7, 7.8, 8.6], "optB88-vdW": [-1.26, 0.6, 7.2, 8.2, 8.9], "RPBE": [-1.69, 0.71, 6.0, 7.3, 8.1], "bonds_at_the_saddle": "Mo–C 2.42 Å", "log10_prefactor": 13.5}, {"step": "MoCp(CO)2* → MoCp(CO)* + CO*", "rev-vdW-DF2": [-0.33, 0.22, 10.2, 10.7, 11.0], "r²SCAN+rVV10": [-0.35, 0.21, 10.3, 10.7, 11.0], "optB88-vdW": [-0.35, 0.2, 10.4, 10.8, 11.1], "RPBE": [-0.47, 0.18, 10.6, 11.0, 11.2], "bonds_at_the_saddle": "Mo–C 2.88 Å", "log10_prefactor": 12.6}, {"step": "MoCp(CO)* → Mo(Cp)* + CO*", "rev-vdW-DF2": [0.47, 0.77, 6.1, 7.2, 8.0], "r²SCAN+rVV10": [0.53, 0.83, 5.4, 6.6, 7.5], "optB88-vdW": [0.65, 0.95, 4.2, 5.6, 6.7], "RPBE": [0.91, 1.31, 0.3, 2.4, 3.9], "bonds_at_the_saddle": "Mo–C 2.83 Å", "log10_prefactor": 13.9}, {"step": "Mo(Cp)* → Mo(cyclo[CCHCHCHCH])* + H*", "rev-vdW-DF2": [-0.52, 0.48, 9.5, 10.2, 10.7], "r²SCAN+rVV10": [-0.58, 0.54, 8.8, 9.7, 10.2], "optB88-vdW": [-0.55, 0.51, 9.2, 9.9, 10.5], "RPBE": [-0.54, 0.54, 8.9, 9.7, 10.3], "bonds_at_the_saddle": "C–H 1.61 Å", "log10_prefactor": 14.4}, {"step": "Mo(cyclo[CCHCHCHCH])* → Mo* + cyclo[CCHCHCHCH]*", "rev-vdW-DF2": [0.09, 0.52, 6.5, 7.6, 8.4], "r²SCAN+rVV10": [0.08, 0.54, 6.3, 7.5, 8.3], "optB88-vdW": [-0.08, 0.36, 8.2, 9.0, 9.6], "RPBE": [-0.39, 0.11, 10.9, 11.3, 11.5], "bonds_at_the_saddle": "Mo–C 2.69 Å", "log10_prefactor": 12.2}, {"step": "cyclo[CCHCHCHCH]* → CHCHCHCHC*", "rev-vdW-DF2": [-0.5, 1.06, 3.4, 5.1, 6.3], "r²SCAN+rVV10": [-0.57, 1.11, 2.9, 4.7, 6.0], "optB88-vdW": [-0.32, 1.24, 1.4, 3.5, 4.9], "RPBE": [0.07, 1.59, -2.3, 0.4, 2.3], "bonds_at_the_saddle": "C–C 1.92 Å", "log10_prefactor": 14.4}, {"step": "CHCHCHCHC* → CHCHC* + C2H2*", "rev-vdW-DF2": [-0.55, 0.79, 5.2, 6.6, 7.6], "r²SCAN+rVV10": [-0.65, 0.81, 5.0, 6.4, 7.4], "optB88-vdW": [-0.61, 0.78, 5.3, 6.7, 7.6], "RPBE": [-0.88, 0.73, 5.9, 7.2, 8.1], "bonds_at_the_saddle": "C–C 1.94 Å", "log10_prefactor": 13.6}, {"step": "CH2CHCH2* → CH2CCH2* + H*", "rev-vdW-DF2": [-0.14, 0.88, 5.3, 6.6, 7.5], "r²SCAN+rVV10": [-0.19, 0.92, 4.9, 6.2, 7.2], "optB88-vdW": [0.03, 1.03, 3.7, 5.3, 6.4], "RPBE": [0.24, 1.26, 1.2, 3.2, 4.7], "bonds_at_the_saddle": "C–H 1.67 Å", "log10_prefactor": 14.3}, {"step": "CH2CCH2* → CH2CCH* + H*", "rev-vdW-DF2": [-0.77, 0.35, 10.4, 10.9, 11.2], "r²SCAN+rVV10": [-0.83, 0.33, 10.5, 11.0, 11.3], "optB88-vdW": [-0.81, 0.4, 9.8, 10.4, 10.8], "RPBE": [-0.81, 0.41, 9.7, 10.3, 10.8], "bonds_at_the_saddle": "C–H 1.43 Å", "log10_prefactor": 13.9}, {"step": "CH2CCH* → CHCCH* + H*", "rev-vdW-DF2": [-0.4, 0.58, 8.3, 9.2, 9.8], "r²SCAN+rVV10": [-0.52, 0.57, 8.4, 9.2, 9.8], "optB88-vdW": [-0.39, 0.63, 7.7, 8.7, 9.4], "RPBE": [-0.42, 0.58, 8.3, 9.1, 9.8], "bonds_at_the_saddle": "C–H 1.53 Å", "log10_prefactor": 14.2}, {"step": "CHCCH* → CHC* + CH*", "rev-vdW-DF2": [-0.5, 0.7, 6.3, 7.6, 8.5], "r²SCAN+rVV10": [-0.55, 0.73, 6.1, 7.4, 8.3], "optB88-vdW": [-0.45, 0.75, 5.8, 7.1, 8.1], "RPBE": [-0.39, 0.81, 5.2, 6.6, 7.7], "bonds_at_the_saddle": "C–C 2.02 Å", "log10_prefactor": 13.7}, {"step": "CHCHC* → CHC* + CH*", "rev-vdW-DF2": [-0.34, 0.89, 4.5, 6.1, 7.2], "r²SCAN+rVV10": [-0.42, 0.95, 3.9, 5.5, 6.7], "optB88-vdW": [-0.24, 1.05, 2.9, 4.7, 6.0], "RPBE": [-0.14, 1.14, 2.0, 3.9, 5.4], "bonds_at_the_saddle": "C–C 1.87 Å", "log10_prefactor": 13.9}, {"step": "C2H2* → CHC* + H*", "rev-vdW-DF2": [-0.31, 0.71, 7.3, 8.4, 9.2], "r²SCAN+rVV10": [-0.37, 0.75, 6.9, 8.1, 8.9], "optB88-vdW": [-0.28, 0.79, 6.4, 7.7, 8.6], "RPBE": [-0.19, 0.89, 5.4, 6.8, 7.9], "bonds_at_the_saddle": "C–H 1.55 Å", "log10_prefactor": 14.6}, {"step": "CHC* → C2* + H*", "times": "3", "rev-vdW-DF2": [-0.21, 0.73, 6.6, 7.7, 8.6], "r²SCAN+rVV10": [-0.31, 0.73, 6.5, 7.7, 8.5], "optB88-vdW": [-0.24, 0.76, 6.2, 7.4, 8.3], "RPBE": [-0.24, 0.77, 6.1, 7.3, 8.2], "bonds_at_the_saddle": "C–H 1.43 Å", "log10_prefactor": 14.1}, {"step": "CO* + O* → CO2*", "times": "2", "rev-vdW-DF2": [1.21, 1.62, -5.1, -2.0, 0.1], "r²SCAN+rVV10": [1.28, 1.73, -6.2, -3.0, -0.7], "optB88-vdW": [1.2, 1.6, -4.9, -1.9, 0.2], "RPBE": [1.24, 1.69, -5.8, -2.6, -0.4], "bonds_at_the_saddle": "C–O 1.65 Å", "log10_prefactor": 12.2}, {"step": "CO2* → CO2(g)", "times": "2", "rev-vdW-DF2": [2.07, 2.07, -5.6, -1.8, 0.9], "r²SCAN+rVV10": [2.34, 2.34, -8.4, -4.1, -1.1], "optB88-vdW": [2.05, 2.05, -5.3, -1.5, 1.1], "RPBE": [1.08, 1.08, 5.0, 7.0, 8.3], "log10_prefactor": 16.5}, {"step": "CH* → C* + H*", "times": "2", "rev-vdW-DF2": [-0.18, 0.76, 6.0, 7.2, 8.1], "r²SCAN+rVV10": [-0.26, 0.78, 5.8, 7.1, 8.0], "optB88-vdW": [-0.19, 0.8, 5.6, 6.9, 7.9], "RPBE": [-0.2, 0.76, 6.0, 7.2, 8.1], "bonds_at_the_saddle": "C–H 1.55 Å", "log10_prefactor": 13.9}, {"step": "2 C* → C2*", "rev-vdW-DF2": [-0.3, 1.32, -0.6, 1.9, 3.6], "r²SCAN+rVV10": [-0.34, 1.4, -1.5, 1.1, 3.0], "optB88-vdW": [-0.32, 1.34, -0.8, 1.7, 3.5], "RPBE": [-0.36, 1.28, -0.1, 2.2, 3.9], "bonds_at_the_saddle": "C–C 1.97 Å", "log10_prefactor": 13.5}, {"step": "2 H* → H2*", "times": "5", "rev-vdW-DF2": [1.09, 1.13, 1.6, 3.8, 5.3], "r²SCAN+rVV10": [1.22, 1.23, 0.1, 2.6, 4.3], "optB88-vdW": [1.1, 1.15, 1.4, 3.6, 5.1], "RPBE": [1.1, 1.13, 1.5, 3.7, 5.2], "bonds_at_the_saddle": "H–H 1.11 Å", "log10_prefactor": 13.7}, {"step": "H2* → H2(g)", "times": "5", "rev-vdW-DF2": [0.44, 0.44, 10.3, 11.0, 11.5], "r²SCAN+rVV10": [0.57, 0.57, 8.9, 9.9, 10.5], "optB88-vdW": [0.41, 0.41, 10.6, 11.3, 11.8], "RPBE": [0.27, 0.27, 12.1, 12.5, 12.8], "log10_prefactor": 14.9}, {"step": "Mo* → Mo(s)", "reaction_energy_eV": {"rev-vdW-DF2": -0.52, "r²SCAN+rVV10": -0.58, "optB88-vdW": -0.5, "RPBE": -0.5}}]}, {"dose": "O2", "sum": "9 O2(g) + 4 C2* → 8 CO2(g) + 2 O*", "steps": [{"step": "O2(g) → O2*", "times": "9", "rev-vdW-DF2": [-3.82, 0.0, 5.2, 5.1, 5.1], "r²SCAN+rVV10": [-3.92, 0.0, 5.2, 5.1, 5.1], "optB88-vdW": [-3.86, 0.0, 5.2, 5.1, 5.1], "RPBE": [-3.13, 0.0, 5.2, 5.1, 5.1]}, {"step": "O2* → 2 O*, with no saddle by assumption", "times": "9", "note": "Many starts of O2* fell apart as they relaxed on the learned potential PET-MAD, so the simulation lets it split and rejoin with no saddle, beside any path that has one. DFT didn't test that.", "reaction_energy_eV": {"rev-vdW-DF2": -4.68, "r²SCAN+rVV10": -4.94, "optB88-vdW": -4.68, "RPBE": -4.44}}, {"step": "C2* + O* → CCO*", "times": "4", "rev-vdW-DF2": [1.62, 1.89, -7.2, -3.7, -1.3], "r²SCAN+rVV10": [1.78, 2.08, -9.2, -5.4, -2.7], "optB88-vdW": [1.64, 1.9, -7.4, -3.8, -1.4], "RPBE": [1.56, 1.85, -6.9, -3.4, -1.0], "bonds_at_the_saddle": "C–O 1.71 Å", "log10_prefactor": 12.9}, {"step": "CCO* → CO* + C*", "times": "4", "rev-vdW-DF2": [0.04, 0.85, 4.3, 5.8, 6.9], "r²SCAN+rVV10": [0.06, 0.98, 2.9, 4.7, 6.0], "optB88-vdW": [0.04, 0.85, 4.3, 5.8, 6.9], "RPBE": [0.0, 0.85, 4.3, 5.9, 6.9], "bonds_at_the_saddle": "C–C 1.98 Å", "log10_prefactor": 13.3}, {"step": "C* + O* → CO*", "times": "4", "rev-vdW-DF2": [1.35, 1.9, -6.9, -3.4, -0.9], "r²SCAN+rVV10": [1.5, 2.06, -8.6, -4.8, -2.1], "optB88-vdW": [1.36, 1.9, -6.9, -3.4, -0.9], "RPBE": [1.21, 1.83, -6.2, -2.8, -0.4], "bonds_at_the_saddle": "C–O 1.81 Å", "log10_prefactor": 13.3}, {"step": "CO* + O* → CO2*", "times": "8", "values": "as above"}, {"step": "CO2* → CO2(g)", "times": "8", "values": "as above"}]}]}, "competing_reactions": {"fastest_steps_of_each_reactant_and_ligand": {"Mo(CH2CHCH2)Cp(CO)2*": [{"step": "Mo(CH2CHCH2)Cp(CO)2* → Mo(CH2CHCH2)Cp(CO)* + CO*", "rev-vdW-DF2": [-0.7, 0.5, 8.3, 9.2, 9.9], "r²SCAN+rVV10": [-0.9, 0.5, 8.2, 9.1, 9.8], "optB88-vdW": [-0.75, 0.46, 8.7, 9.5, 10.1], "RPBE": [-1.03, 0.37, 9.6, 10.3, 10.8], "bonds_at_the_saddle": "Mo–C 3.07 Å", "log10_prefactor": 13.6}, {"step": "Mo(CH2CHCH2)Cp(CO)2* → Mo(CH2CHCH2)(CO)2* + (Cp)*", "rev-vdW-DF2": [-1.44, 0.53, 8.3, 9.2, 9.8], "r²SCAN+rVV10": [-1.68, 0.59, 7.6, 8.6, 9.3], "optB88-vdW": [-1.57, 0.51, 8.4, 9.3, 9.9], "RPBE": [-2.06, 0.44, 9.2, 9.9, 10.5], "bonds_at_the_saddle": "Mo–C 3.49 Å", "log10_prefactor": 13.8}, {"step": "Mo(CH2CHCH2)Cp(CO)2* → MoCp(CO)2* + CH2CHCH2*", "values": "as above"}, {"step": "Mo(CH2CHCH2)Cp(CO)2* → Mo(CH2CHCH2)Cp(CO)2(g)", "rev-vdW-DF2": [5.69, 5.69, -42.1, -31.1, -23.4], "r²SCAN+rVV10": [6.36, 6.36, -49.2, -37.0, -28.5], "optB88-vdW": [5.18, 5.18, -36.7, -26.6, -19.6], "RPBE": [2.35, 2.35, -6.6, -1.8, 1.5], "log10_prefactor": 18.9}], "O2*": [{"step": "O2* → 2 O*", "note": "Its lowest proposed path had no saddle. Any further barrier is the height of a pose on that path over the lowest one.", "rev-vdW-DF2": [-4.68, 0.0, 13.0, 13.1, 13.1], "r²SCAN+rVV10": [-4.94, 0.0, 13.0, 13.1, 13.1], "optB88-vdW": [-4.68, 0.0, 13.0, 13.1, 13.1], "RPBE": [-4.44, 0.0, 13.0, 13.1, 13.1], "log10_prefactor": 13.1}, {"step": "O2* → O2(g)", "rev-vdW-DF2": [3.82, 3.82, -23.7, -16.7, -11.8], "r²SCAN+rVV10": [3.92, 3.92, -24.7, -17.6, -12.6], "optB88-vdW": [3.86, 3.86, -24.1, -17.1, -12.1], "RPBE": [3.13, 3.13, -16.4, -10.7, -6.7], "log10_prefactor": 16.9}], "H2*": [{"step": "H2* → 2 H*", "rev-vdW-DF2": [-1.09, 0.04, 13.0, 13.1, 13.1], "r²SCAN+rVV10": [-1.22, 0.01, 13.0, 13.1, 13.1], "optB88-vdW": [-1.1, 0.05, 13.0, 13.1, 13.1], "RPBE": [-1.1, 0.03, 13.0, 13.1, 13.1], "bonds_at_the_saddle": "H–H 1.11 Å", "log10_prefactor": 13.4}, {"step": "H2* → H2(g)", "values": "as above"}], "CH2CHCH2*": [{"step": "CH2CHCH2* → CH2CCH2* + H*", "values": "as above"}, {"step": "CH2CHCH2* + O* → CH2CCH2* + OH*", "rev-vdW-DF2": [0.64, 1.6, -2.7, 0.0, 1.8], "r²SCAN+rVV10": [0.66, 1.71, -3.9, -1.0, 1.0], "optB88-vdW": [0.81, 1.74, -4.2, -1.3, 0.8], "RPBE": [0.91, 1.84, -5.3, -2.1, 0.1], "bonds_at_the_saddle": "C–H 1.55 Å, H–O 1.24 Å", "log10_prefactor": 14.0}], "(Cp)*": [{"step": "(Cp)* → cyclo[CCHCHCHCH]* + H*", "rev-vdW-DF2": [-0.28, 0.66, 6.9, 8.0, 8.7], "r²SCAN+rVV10": [-0.35, 0.7, 6.6, 7.7, 8.4], "optB88-vdW": [-0.29, 0.69, 6.7, 7.7, 8.5], "RPBE": [-0.28, 0.68, 6.7, 7.8, 8.6], "bonds_at_the_saddle": "C–H 1.63 Å", "log10_prefactor": 13.8}, {"step": "(Cp)* + O* → cyclo[CCHCHCHCH]* + OH*", "rev-vdW-DF2": [0.5, 1.18, 1.3, 3.3, 4.7], "r²SCAN+rVV10": [0.5, 1.25, 0.5, 2.7, 4.2], "optB88-vdW": [0.49, 1.21, 0.9, 3.0, 4.5], "RPBE": [0.38, 1.09, 2.3, 4.1, 5.4], "bonds_at_the_saddle": "C–H 1.55 Å, H–O 1.20 Å", "log10_prefactor": 13.7}], "CO*": [{"step": "CO* → C* + O*", "rev-vdW-DF2": [-1.35, 0.55, 7.0, 7.9, 8.6], "r²SCAN+rVV10": [-1.5, 0.56, 6.8, 7.8, 8.5], "optB88-vdW": [-1.36, 0.54, 7.1, 8.0, 8.7], "RPBE": [-1.21, 0.62, 6.2, 7.3, 8.1], "bonds_at_the_saddle": "C–O 1.81 Å", "log10_prefactor": 12.8}, {"step": "CO* → CO(g)", "rev-vdW-DF2": [2.23, 2.23, -7.3, -3.2, -0.4], "r²SCAN+rVV10": [2.42, 2.42, -9.3, -4.9, -1.8], "optB88-vdW": [2.12, 2.12, -6.1, -2.3, 0.4], "RPBE": [1.59, 1.59, -0.5, 2.4, 4.4], "log10_prefactor": 16.4}]}, "the_precursor_alone": {"about": "One dose and purge of the precursor on the clean face at 400 °C, in rev-vdW-DF2's simulation.", "gases_given_off_less_taken_up_per_nm2": {"H2(g)": 5.9, "CO(g)": 2.3, "Mo(CH2CHCH2)Cp(CO)2(g)": -1.4, "CH2CCH2(g)": 0.49}, "left_on_each_nm2": {"C*": 4.4, "C2*": 2.9, "O*": 0.51}, "one_of_its_routes": "Mo(CH2CHCH2)Cp(CO)2(g) → Mo(s) + CH2CCH2(g) + 2 CO(g) + 3 H2(g) + 2 C2* + C*", "steps": [{"step": "Mo(CH2CHCH2)Cp(CO)2(g) → Mo(CH2CHCH2)Cp(CO)2*", "values": "as above"}, {"step": "Mo(CH2CHCH2)Cp(CO)2* → Mo(CH2CHCH2)(CO)2* + (Cp)*", "values": "as above"}, {"step": "Mo(CH2CHCH2)(CO)2* → Mo(CH2CHCH2)(CO)* + CO*", "rev-vdW-DF2": [-0.01, 0.52, 7.4, 8.3, 8.9], "r²SCAN+rVV10": [0.0, 0.53, 7.2, 8.2, 8.8], "optB88-vdW": [-0.02, 0.57, 6.8, 7.8, 8.5], "RPBE": [-0.06, 0.6, 6.5, 7.5, 8.3], "bonds_at_the_saddle": "Mo–C 3.05 Å", "log10_prefactor": 12.8}, {"step": "Mo(CH2CHCH2)(CO)* → Mo(CO)* + CH2CHCH2*", "rev-vdW-DF2": [0.13, 0.57, 6.6, 7.6, 8.4], "r²SCAN+rVV10": [0.14, 0.59, 6.4, 7.5, 8.2], "optB88-vdW": [0.14, 0.64, 5.8, 7.0, 7.8], "RPBE": [0.15, 0.75, 4.7, 6.1, 7.0], "bonds_at_the_saddle": "Mo–C 3.17 Å", "log10_prefactor": 12.6}, {"step": "(Cp)* → cyclo[CCHCHCHCH]* + H*", "values": "as above"}, {"step": "cyclo[CCHCHCHCH]* → CHCHCHCHC*", "values": "as above"}, {"step": "CHCHCHCHC* → CHCHC* + C2H2*", "values": "as above"}, {"step": "CH2CHCH2* → CH2CCH2* + H*", "values": "as above"}, {"step": "CH2CCH2* → CH2CCH2(g)", "rev-vdW-DF2": [3.04, 3.04, -15.0, -9.3, -5.3], "r²SCAN+rVV10": [3.38, 3.38, -18.5, -12.2, -7.8], "optB88-vdW": [2.8, 2.8, -12.4, -7.1, -3.5], "RPBE": [1.86, 1.86, -2.4, 1.1, 3.6], "log10_prefactor": 17.5}, {"step": "CHCHC* → CHC* + CH*", "values": "as above"}, {"step": "Mo(CO)* → Mo* + CO*", "rev-vdW-DF2": [0.22, 0.49, 8.0, 9.0, 9.7], "r²SCAN+rVV10": [0.35, 0.66, 6.2, 7.5, 8.4], "optB88-vdW": [0.16, 0.35, 9.5, 10.2, 10.7], "RPBE": [0.07, 0.07, 12.4, 12.6, 12.8], "bonds_at_the_saddle": "Mo–C 2.79 Å", "log10_prefactor": 13.3}, {"step": "C2H2* → CHC* + H*", "values": "as above"}, {"step": "CHC* → C2* + H*", "times": "2", "values": "as above"}, {"step": "CO* → CO(g)", "times": "2", "values": "as above"}, {"step": "CH* → C* + H*", "values": "as above"}, {"step": "2 H* → H2*", "times": "3", "values": "as above"}, {"step": "H2* → H2(g)", "times": "3", "values": "as above"}, {"step": "Mo* → Mo(s)", "values": "as above"}]}, "by_thermodynamics": {"about": "Each reactant's most favourable overall reaction by itself or with the film, whatever its rate, among the calculated solids and this network's gases, by rev-vdW-DF2's free energy at 300 °C.", "Mo(CH2CHCH2)Cp(CO)2": {"reaction": "20 Mo(s) + Mo(CH2CHCH2)Cp(CO)2(g) → 10 Mo2C(s) + MoO2(s) + 5 H2(g)", "electronic energy, and free energy at 200, 300 and 400 °C with each gas at 1 bar, in eV": {"rev-vdW-DF2": [-9.21, -12.23, -12.58, -12.96], "r²SCAN+rVV10": [-8.45, -11.48, -11.83, -12.21], "optB88-vdW": [-8.87, -11.89, -12.24, -12.62], "RPBE": [-5.31, -8.34, -8.69, -9.06]}, "agreement": "The functionals agree on the sign at 300 °C, where they differ by up to 3.89 eV, or 34% of its mean size."}, "O2": {"reaction": "Mo(s) + O2(g) → MoO2(s)", "electronic energy, and free energy at 200, 300 and 400 °C with each gas at 1 bar, in eV": {"rev-vdW-DF2": [-6.27, -5.32, -5.13, -4.94], "r²SCAN+rVV10": [-6.48, -5.53, -5.34, -5.15], "optB88-vdW": [-6.56, -5.61, -5.42, -5.23], "RPBE": [-5.19, -4.23, -4.04, -3.86]}, "agreement": "The functionals agree on the sign at 300 °C, where they differ by up to 1.38 eV, or 28% of its mean size."}, "H2": "none"}, "decomposition_in_the_gas": {"method": "Single points in Gaussian bases in our DFT code, on PBE0-D3(BJ) structures, for the single steps that a search with the learned potential OrbMol-v2 found likeliest. Saddles have transition-state theory's rates, and bonds that break without one a ceiling, from rejoining at every collision. The rates are for 10 Pa of the vapour in 100 Pa of N2, and are forward ones alone, so less is lost where the products rejoin. Surfaces, chains and routes of several steps aren't counted, and can be far faster. Against 5 measured rates of silanes' and aluminium alkyls' eliminations at high pressure, the rates were off by a mean factor of 18.1 in ωB97M-V, 19.8 in PBE0-D3(BJ) and 86.0 in r²SCAN-D4. As free-energy barriers, in ωB97M-V, 8 differences between them of over 0.2 eV (0.68 on average) were 29% off, and 100% had the right sign. So ωB97M-V missed our pass mark (tenfold, with differences under 50% off and 85% right in sign). No transition metal's rate was checked, nor the slowing at low pressure. These rates aren't in the simulation.", "Mo(CH2CHCH2)Cp(CO)2": {"fastest_at_400_°C": "Mo(CH2CHCH2)Cp(CO)2 → Mo(CH2CHCH2)Cp(CO) + CO", "log10 of a ceiling on the calculated channels' forward rate per second at 200, 300 and 400 °C": {"ωB97M-V": [-2.1, 1.5, 4.0], "PBE0-D3(BJ)": [-6.0, -1.7, 1.3], "r²SCAN-D4": [-6.8, -2.4, 0.7], "ωB97M(2)": [-4.1, -0.2, 2.6], "CCSD(T)": [-3.4, 0.4, 3.1]}}, "O2": {"fastest_at_400_°C": "O2 → 2 O", "log10 of a ceiling on the calculated channels' forward rate per second at 200, 300 and 400 °C": {"ωB97M-V": [-48.3, -38.7, -32.0], "PBE0-D3(BJ)": [-49.1, -39.4, -32.5], "r²SCAN-D4": [-51.4, -41.2, -34.1], "ωB97M(2)": [-47.9, -38.4, -31.7], "CCSD(T)": [-45.8, -36.6, -30.2]}}, "H2": {"fastest_at_400_°C": "H2 → 2 H", "log10 of a ceiling on the calculated channels' forward rate per second at 200, 300 and 400 °C": {"ωB97M-V": [-39.8, -31.6, -25.8], "PBE0-D3(BJ)": [-38.0, -30.1, -24.5], "r²SCAN-D4": [-39.4, -31.3, -25.6], "ωB97M(2)": [-39.8, -31.6, -25.8], "CCSD(T)": [-40.2, -31.9, -26.1]}}}}, "simulated_growth": {"about": "Simulated every 25 °C. Growth is the metal's atoms a nm² in the last cycle, and counts from 0.15. It's unlimited, as in chemical vapour deposition, if it's over 30 or if a dose of the precursor by itself still deposits over a quarter as much after 200 to 1,900 s of it, on the shared steps, which lack any traps or routes that this cycle's add. That deposit may then still be changing, by tenfold or more. What one reactant deposits otherwise is named at about that share, and etching is a net loss of the metal. Such rates assume an endless supply of gas. Self-limited growth needn't be saturated, since the cycle may clear the residues that stop a reactant by itself. A window is where growth is self-limited, the metal's share of the deposit is within 9 at.% of the film's, the precursor doesn't go on depositing with its residues, and no foreign solid is named. One is named only if it's favoured at the end of every dose (in unlimited growth, of the precursor's), among the elements and the incomplete set of compounds, nearly all binary, that were calculated. The face also has to hold over one atom a nm² of each of its foreign elements, even if only in whole ligands, so a solid may be favoured within a window too. Of several, the one that gains most for each of its atoms is named, though another may be more stable. Where the cycles swing, and no solid passes that test in all of them, one that passes it in over half of them is named. All four functionals put every checked deposition from a halide, a carbonyl or RuO4 too far uphill, by about half of its enthalpy's mean size, so a lack of growth, or etching, may be false even where they agree.", "doubt": "In the model all sites are alike, and each fragment and top has the best place that was found, so on this face every site can act as the step's edge, and the terraces have no paths of their own. As the precursor lands, a ligand already lets go of much of its hold on the metal, so its binding includes that, and its first barriers aren't those of the whole molecule. Whether a search finds such a form is partly chance, and can make similar precursors' binding differ by over 2 eV. The precursor's carbon has no sink in the model's main runs, so any that stays shuts the face, and limits the growth by assumption. A lack of deposition by the precursor alone, or a window's upper end, is therefore no sign that it's stable. In the other limit, if its carbon can also become graphite with no barrier, which may be too easy, the precursor alone first goes on depositing at 150 °C in rev-vdW-DF2. Only bare C atoms and chains become graphite, so any other fragments can jam the face, and delay that by over 100 K. MoO3 leaves as fast as its vapour pressure in the model allows at 300 to 375 °C in RPBE. That rate is an upper bound, and the pressure can be several powers of ten off, so any etching, onset or end of growth there is unsure. At 125 to 150 °C in r²SCAN+rVV10 the cycles don't settle, but swing, and their mean is given. Such swings need the model's uniform layer, and may not be real. Up to 400 °C the film is etched as MoO3 in only some functionals (350 to 400 °C in RPBE), so that may be their error. At 350 °C that gas's vapour pressure is about 1e-16 Pa in rev-vdW-DF2, 1e-20 Pa in r²SCAN+rVV10, 1e-17 Pa in optB88-vdW and 1e-5 Pa in RPBE. Near or below the simulated amounts of C* and O*, DFT's layers rebuild the face or react, so their saturation is unsure, and a real face may go on reacting. Whether rev-vdW-DF2 has a window rests on which adsorbates are assumed to crowd each other.", "rev-vdW-DF2": {"outcomes": {"50 to 100 °C": "no growth of Mo, with solid MoO2 favoured", "125 to 275 °C": "self-limited growth, with solid MoO2 favoured", "300 to 650 °C": "self-limited growth"}, "°C": [100, 150, 200, 300, 350, 400], "Mo in a cycle": [0, 3.2, 2.6, 2.6, 2.4, 2.4], "Mo from the precursor alone, with no sink for its carbon": [0, 0, 0, 0, 0, 0, 0], "Mo from the precursor alone, if its residues can form solids, and its carbon graphite, with no barrier": [0, 0.82, 0.11, 0.025, 0.89], "still_changing_in_the_last_cycle": "50 °C", "C left in broken ligands by its first dose": [6.2, 15, 14, 13, 11, 10, 10], "at_100_°C_where_the_cycles_give_no_growth": {"left_on_each_nm2": {"O*": 22, "H*": 10, "MoO(CH2CHCH2)*": 0.064}}}, "r²SCAN+rVV10": {"outcomes": {"50 to 125 °C": "no growth of Mo, with solid MoO2 favoured", "150 to 325 °C": "self-limited growth, with solid MoO2 favoured", "350 to 650 °C": "self-limited growth"}, "°C": [100, 150, 200, 300, 350, 400], "Mo in a cycle": [0.058, 3.1, 2.6, 2.4, 2.8, 2.6], "Mo from the precursor alone, with no sink for its carbon": [0.017, 0, 0, 0, 0, 0, 0], "Mo from the precursor alone, if its residues can form solids, and its carbon graphite, with no barrier": [0.0068, 1.8, 1.7, 0.14, 0.12], "where_the_layer_swings_from_cycle_to_cycle_so_that_the_last_ones'_mean_is_given": "125 to 150 °C", "C left in broken ligands by its first dose": [12, 14, 14, 12, 11, 11], "at_125_°C_where_the_cycles_give_no_growth": {"left_on_each_nm2": {"O*": 22, "H*": 11, "CCO*": 1.8, "MoO(Cp)*": 1.4}}}, "optB88-vdW": {"outcomes": {"50 to 125 °C": "no growth of Mo, with solid MoO2 favoured", "150 to 225 °C": "self-limited growth, with solid MoO2 favoured", "250 to 275 °C": "no growth of Mo, with solid MoO2 favoured", "300 to 650 °C": "self-limited growth"}, "°C": [100, 150, 200, 300, 350, 400], "Mo in a cycle": [0, 1.7, 0, 2.8, 2.5, 2.8], "Mo from the precursor alone, with no sink for its carbon": [0.0083, 0, 0, 0, 0, 0, 0], "Mo from the precursor alone, if its residues can form solids, and its carbon graphite, with no barrier": [0.01, 0.49, 0.028, 0.024, 0.79], "still_changing_in_the_last_cycle": "175 to 225 °C", "earlier_cycles_that_did_grow_where_the_last_doesn't,_if_ten_or_more": {"250 °C": 50, "275 °C": 23}, "C left in broken ligands by its first dose": [15, 15, 12, 11, 10, 9.9], "at_125_°C_where_the_cycles_give_no_growth": {"left_on_each_nm2": {"O*": 22, "H*": 8.1, "MoO(CH2CHCH2)*": 0.079}}}, "RPBE": {"outcomes": {"50 to 225 °C": "no growth of Mo, with solid Mo4O11 favoured", "250 to 325 °C": "self-limited growth", "350 to 650 °C": "etching"}, "°C": [100, 150, 200, 300, 350, 400], "Mo in a cycle": [0, 0, 0, 1.6, -1.3, -1.3], "Mo from the precursor alone, with no sink for its carbon": [0, 0, 0, 0, 0.012, 0, 0], "Mo from the precursor alone, if its residues can form solids, and its carbon graphite, with no barrier": [0, 0, 0, 18, 15], "earlier_cycles_that_did_grow_where_the_last_doesn't,_if_ten_or_more": {"100 °C": 17, "125 °C": 32, "150 °C": 54, "175 °C": 46, "200 °C": 46, "225 °C": 51}, "C left in broken ligands by its first dose": [7.1, 9.0, 8.7], "at_225_°C_where_the_cycles_give_no_growth": {"most_limiting_step": "The face is still slowly filling with O, of which the doses remove less than they bring."}}, "rev-vdW-DF2, if every adsorbate crowds every other": {"50 to 75 °C": "no growth of Mo, with solid MoO2 favoured", "100 to 250 °C": "no growth of Mo, with solid C favoured", "275 to 650 °C": "no growth of Mo, with solid MoO2 favoured"}}, "one_simulated_cycle": {"about": "Cycle 4 of rev-vdW-DF2's simulation at 350 °C, on each nm². Only the largest amounts are given.", "doses": [{"dose": "Mo(CH2CHCH2)Cp(CO)2", "gases_given_off_less_taken_up": {"H2(g)": 9.9, "CO(g)": 7.4, "Mo(CH2CHCH2)Cp(CO)2(g)": -2.4, "CO2(g)": 2.2, "CH2CCH2(g)": 0.88, "CH3CHCH2(g)": 0.022}, "left_after_its_purge": {"O*": 12, "C2*": 3.9, "C*": 3.5, "MoO2*": 0.29}}, {"dose": "O2", "gases_given_off_less_taken_up": {"O2(g)": -16, "CO2(g)": 11, "CO(g)": 0.028}, "left_after_its_purge": {"O*": 20, "MoO3*": 0.29}}, {"dose": "H2", "gases_given_off_less_taken_up": {"H2(g)": -1.4, "H2O(g)": 1.4}, "left_after_its_purge": {"O*": 19, "MoO3*": 0.27}}]}, "simulated_window_up_to_400_°C": {"rev-vdW-DF2": "300 to 400 °C", "r²SCAN+rVV10": "350 to 400 °C", "optB88-vdW": "300 to 400 °C", "rev-vdW-DF2, if every adsorbate crowds every other": "none", "what the precursor's own deposition leaves of each window if its carbon can also become graphite with no barrier": {"rev-vdW-DF2": "300 to 375 °C", "r²SCAN+rVV10": "350 to 400 °C", "optB88-vdW": "300 to 375 °C"}, "caveat": "Within rev-vdW-DF2's window, a long dose of the precursor by itself favours solid C. It might go on decomposing on that solid, which the model can't show, so a real window may end far lower.", "solids_within_a_cycle": "At 350 °C rev-vdW-DF2 favours solid C after Mo(CH2CHCH2)Cp(CO)2, by 0.58 eV an atom; and MoO2 after O2, by 1.55 eV an atom; and MoO2 after H2, by 0.41 eV an atom. The model keeps such atoms on top, for another dose to remove, so a real film may be less pure, or that solid.", "self-limited growth, without the window's other conditions": {"rev-vdW-DF2": "125 to 400 °C", "r²SCAN+rVV10": "150 to 400 °C", "optB88-vdW": "150 to 225 and 300 to 400 °C"}}}